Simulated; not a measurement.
{"formula": "CaCo2O4", "space_group": "Pnma", "property": "point defect", "of": {"defect": "Co on Ca's site"}, "method": {"name": "r²SCAN supercell at one k-point, searched from several starting structures in PBEsol, relaxed in VASP, given its energies by single points in our DFT code, corrected for its size, and set against HSE06's band edges", "program": "VASP 6.6.1 for the supercells' structures, with our DFT code for their energies, our DFT code for the band edges and the permittivity, and pydefect 0.10.1 for the correction", "known_error": "This sort of defect wasn't checked systematically, but donors' levels deeper than 0.1 eV were 0.4 eV from measured ones on average, and anion vacancies' 0.6 eV; formation energies were 0.5 eV off for Schottky and Frenkel pairs, nearly all in halides, and a like calculation of neutral oxygen vacancies was 0.8 eV off. All those tests but the oxygen vacancies' had VASP's energies for the supercells, and not our DFT code's. The cells weren't relaxed again in our DFT code, which would usually change the energies only slightly."}, "notes": ["Charges from +3 to −1 were calculated, in a supercell of 112 atoms whose images lie 10.5 Å apart. There, at one mean-value k-point, away from Γ, VASP relaxed 30 defect structures with PBEsol, and then, with r²SCAN, the best at each charge that the defect held. A relaxation stops, often at its first step in the second functional, once it is predicted to gain under 4 meV more in the first or 8 meV in the second, and that gain is counted. One that runs out of steps may have up to 50 meV left. The size correction (after Kumagai and Oba) uses a static permittivity of 11.4 to 11.6 by axis.", "Where Co has a partly filled d or f shell, its levels are less sure, since r²SCAN misplaces such a shell. This method has missed carriers that trap themselves on low-spin Co in its oxides, so it may miss one on Co here, and a level near a band edge may in truth be deeper.", "O₂ is taken as no richer than at 1000 K and 1 bar, and all else is at 0 K.", "Only the nearest neighbours are listed, so longer bonds may be left out. The host's Co may turn high-spin beside a defect, which wasn't sought, so lower states may have been missed. HSE06 may make the gap of a non-magnetic compound of Co far too wide, as it does pyrite's by over 1 eV, so levels may lie nearer one edge or both than is given. The edges' error also passes into the formation energies of charged states, and of those with a shallow or localised carrier.", "The remaining notes are on the crystal's structure and ground state.", "A real form can lie above another if it is made at high pressure or temperature. DFT can also misrank two forms, as r²SCAN puts rutile above anatase, and hcp Co above bcc.", "The gap in r²SCAN is typically 20 to 30% too narrow, by our tests."], "caution": "Some of these results are doubtful; see the notes after them.", "structure": {"cell": {"a": 8.763, "b": 2.899, "c": 10.244}, "sites": [["Ca", "4c", 0.2385, 0.25, 0.1638], ["Co", "4c", 0.056, 0.25, 0.3883], ["Co", "4c", 0.0844, 0.25, 0.9024], ["O", "4c", 0.0804, 0.25, 0.5719], ["O", "4c", 0.3026, 0.25, 0.8453], ["O", "4c", 0.3862, 0.25, 0.5235], ["O", "4c", 0.4681, 0.25, 0.288]], "relaxed_in": "r²SCAN", "starting_structure": "a calculated one from the Materials Project"}, "values": {"host_band_gap_eV": 3.56, "stable_charges": null, "transition_levels": [{"charges": "+1/0", "above_valence_band_eV": null, "below_conduction_band_eV": null}, {"charges": "0/-1", "above_valence_band_eV": null, "below_conduction_band_eV": null}], "formation_energy_with_fermi_level_at_valence_band_top_eV": {"+1": 1.06, "0": null, "-1": null}, "formation_energy_with_fermi_level_in_mid_gap_eV": null, "growth_for_these_energies": {"favours_the_defect": "most", "chemical_potentials_from_elements_at_0_K_eV": {"Co": -0.97, "Ca": -4.78}, "in_equilibrium_with": ["solid Co₃O₄ from the Materials Project"]}, "opposite_growth": {"chemical_potentials_from_elements_at_0_K_eV": {"Co": -1.13, "Ca": -4.88}, "in_equilibrium_with": ["solid CaO from the Materials Project", "solid Ca₂Co₅O₁₀ (structure by analogy)"], "adds_to_formation_energy_eV": 0.05}, "unpaired_electrons": {"+1": 0, "0": 3, "-1": 4}}, "ground_state": {"method": "r²SCAN", "program": "our DFT code", "energy_above_hull_meV_per_atom": 34, "magnetic_order": "none"}, "notes_on_the_results": {"notes": ["Aligned by the mean electrostatic potential, HSE06's valence-band top lies 1.53 eV below r²SCAN's, and its conduction-band bottom 0.79 eV above r²SCAN's, whose gap is 1.23 eV with the supercell's settings. Unless it is said below, a deep level stays put while those edges move, so its depth changes by that edge's shift.", "The formation energies and levels are from single points in our DFT code with r²SCAN, at the same k-point, on the structures that VASP relaxed: the perfect cell's and the defect's at charges of +1, 0 and −1. The elements' energies are our DFT code's too, as the chemical potentials are. The structures, the spins, the orbitals that decide which states count and the relaxation that follows a capture are VASP's. So are r²SCAN's own gap and band edges above.", "It isn't clear whether one of its orbitals shifts with a band edge from r²SCAN to HSE06, which leaves its acceptor level (between 2.71 and 3.50 eV above the valence-band top) unsettled.", "At a charge of +1, it has 5 O at 1.91 to 2.08 Å, where Ca had 8 O at 2.32 to 2.42 Å and 1 Co at 2.80 Å (of which 1 Co is now 3.75 Å away and 4 O are now 2.90 to 3.33 Å away), and lies 1.1 Å off the site. At a charge of 0, with three unpaired electrons and 84% of the atoms' spin on one Co, it has 5 O at 1.98 to 2.41 Å, where Ca had 8 O at 2.32 to 2.42 Å and 1 Co at 2.80 Å (of which 1 Co is now 3.56 Å away and 4 O are now 2.76 to 3.15 Å away), and lies 0.9 Å off the site. At a charge of −1, with four unpaired electrons and 59% of the atoms' spin on one Co, it has 8 O at 2.09 to 2.46 Å and 1 Co at 2.71 Å, where Ca had 8 O at 2.32 to 2.42 Å and 1 Co at 2.80 Å.", "The following capture's numbers are only for information, and aren't settled, since the energy of one of its two charges isn't. At a charge of −1 the defect can capture a hole from the valence-band top, which frees 2.71 eV. Its luminescence isn't settled, since with the atoms held the charge of 0 came out below its relaxed state, so these numbers are only for information. The relaxation is −0.14 eV within the cell, and −0.07 eV with the correction for its size, which would put the emission's peak at 2.78 eV.", "At a charge of 0 the search missed a lower structure, that of the next charge, so its energy and levels aren't settled. That charge may be the lowest in mid-gap, so the energy there isn't settled.", "These numbers aren't settled, and are only for information. The charges that came out stable are +1, 0 and −1. With the Fermi level at the valence-band top, the formation energy came out at 1.56 eV at a charge of 0 and 4.26 eV at −1. Counted from the valence-band top, the runs put the level (+1/0) at 0.50 eV and the level (0/−1) at 2.71 eV. In mid-gap the formation energy came out at 1.56 eV.", "The remaining notes are on the crystal's structure and ground state.", "The crystal lies 34 meV per atom above another structure of this formula, one from the Materials Project in space group Pmmn."]}, "run_times": {"this_property": ["Our DFT code, r²SCAN single point (28 atoms, 40 k-points): 13 s on 4 vCPUs (AMD EPYC).", "Our DFT code, HSE06 single point with band energies (28 atoms, 81 k-points, bands at 4 k-points): 5.1 min on 16 vCPUs (AMD EPYC).", "Our DFT code, r²SCAN single point with band energies (28 atoms, 108 k-points, bands at 4 k-points): 30 s on 4 vCPUs (AMD EPYC).", "Our DFT code, r²SCAN DFPT Γ-point phonons, permittivity and Born charges with their ground state (28 atoms, 108 k-points, further k-points of its own for the field's response): 1.9 min on 16 vCPUs (AMD EPYC).", "pydefect, finite-size charge corrections, 28 runs: 2 to 3 s each on 4 vCPUs (AMD EPYC), summing to 76 s.", "Our DFT code, r²SCAN single point, 4 runs (112 atoms, 1 k-point): from 50 s to 14 min (spin-polarised) on 4 vCPUs (Intel Xeon), summing to 29 min.", "Its runs, timed or not, include those on the perfect crystal, and any on an element, but not those behind its hull of competing phases."]}}